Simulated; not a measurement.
{"step": "CH3C(C)(CH2)NH2* → CH3C(C)NH2* + CH2*", "face": "Co(0001)", "about": "Part of a network of reactions for the thermal atomic layer deposition of Co on itself. The slab was cut from the crystal at rev-vdW-DF2's lattice (a = 2.478, c = 4.003 Å), and is 6.0 Å thick, with its lowest 50% of atoms held. It's a magnet in rev-vdW-DF2, with up to 1.7 μB on an atom, and the learned potentials that proposed its structures take no spin. In rev-vdW-DF2's tests of this slab with Cl, CO and an adatom, a finer k-mesh than the energies' moved an energy of adsorption by up to 0.02 eV (1.2%), a wider cell (where the site was the same) by 0.01 eV (0.7%), and more held layers by 0.02 eV (0.9%), where the percentages are of those energies' mean size. r²SCAN+rVV10 makes the clean slab a stronger magnet than rev-vdW-DF2 does (1.80 μB an atom against 1.67), and can stand apart on it: counted from CH₄ and H₂, it puts a C atom 0.67 eV higher, against at most 0.13 on the pure metals without spin.", "method": "Plane-wave PAW DFT in our DFT code. rev-vdW-DF2 made the structures and vibrations, from starts that learned potentials proposed, and r²SCAN+rVV10, optB88-vdW and RPBE are single points on those structures. optB88-vdW is close kin to rev-vdW-DF2, so their agreement shows little, and RPBE has no dispersion, so it binds large fragments too weakly. A star marks what is adsorbed. Each fragment is alone in its cell on a clean face, where a film that grows is crowded and rough. Energies are electronic, with no zero-point energy unless they say so. The slab is Co64, with its lowest 32 atoms held, in a cell of 0.85 nm² by 22.5 Å, with a dipole correction. Its k-mesh is 2×2 shifted for structures and 3×3 shifted for energies, which are extrapolated from a Gaussian smearing of 0.2 eV. Each energy had a search for lower electronic states. rev-vdW-DF2's also tested for a magnet, and the other methods have spin only where it found one. Wavenumbers are with the slab held still, so by the reduced mass the stretch of a bond to one of its atoms is too low, by up to about half where that atom is much the lighter. Reactants and products are each at their lowest found, and apart, from runs that aren't among those timed here. Atoms count as bonded within 1.22 times the sum of their covalent radii plus 0.1 Å, and hollows of different stacking aren't told apart.", "search": "The learned potential PET-MAD began 18 scans and 40 guesses with the bonds half made, and refined the lowest, which it also tried at 24 other places. Another learned potential climbed from 32 copies of the lowest tops. DFT tried 2 of the lowest paths, and a lower one may exist. Moves between sites and conformers are taken to be faster than the step. One calculator jumped between all these structures, which is the likely cause of any warning on its trajectory's energy.", "known_errors": ["Against 15 barriers of small molecules on Ru, Rh, Ir and NiAl, derived from measurements (three are those of functionals that match molecular beams, one of them RPBE), the mean absolute error was 0.41 eV (46% of the mean size) in rev-vdW-DF2, 0.50 (55%) in r²SCAN+rVV10, 0.35 (39%) in optB88-vdW and 0.16 (18%) in RPBE. On average rev-vdW-DF2 put the 7 from the gas 0.56 eV (77%) too low, the 5 splittings on the surface 0.29 eV (31%) too low and the 3 recombinations 0.28 eV (22%) too high. In rev-vdW-DF2, 29 differences between them of over 0.2 eV (0.87 on average) were 58% off, and 86% had the right sign. So rev-vdW-DF2 missed our pass mark (0.2 eV and 25%, with differences under 50% off and 85% right in sign). RPBE met it. Trends between faces are barely tested. No measured case had a halogen, a precursor or a large ligand, or was on Mo or a silicide.", "A random 162 steps were searched again on PET-MAD alone, about three times as hard and from another seed. In rev-vdW-DF2 its top was over 0.1 eV lower (about 14% of a typical barrier) in 24, and that much higher in 11. Only 10 of the lower ones were converged saddles that lead to the products, and those were at most 0.5 eV lower.", "As a test of the program alone, VASP made r²SCAN+rVV10 single points on the same structures for 1099 steps of smaller fragments without spin. Its barriers differed from our DFT code's by a mean 0.004 eV (0.6% of their mean size), and by at most 0.03."], "outcome": "The top is a saddle that was converged on DFT's forces, with a negative curvature along its mode. DFT relaxations from its two sides gave the structures before and after it. Those could stop at 0.05 eV/Å, so either may be a shelf and no true minimum.", "top_above_the_reactants_eV": {"rev-vdW-DF2": 0.4, "r²SCAN+rVV10": 0.43, "optB88-vdW": 0.44, "RPBE": 0.51, "range": "0.11 eV, 25% of their mean size (0.04 eV without RPBE)"}, "reaction_energy_eV": {"rev-vdW-DF2": -0.16, "r²SCAN+rVV10": -0.03, "optB88-vdW": -0.14, "RPBE": -0.13, "range": "0.13 eV, 113% of their mean size (0.13 eV without RPBE)", "signs": "too near zero to tell"}, "rates": {"about": "By transition-state theory, at kT/h over the highest in free energy of the top and the two sides, with no tunnelling, diffusion or count of equivalent paths. Where two fragments meet, a constant is per site, and is to be multiplied by both coverages. The adsorbate's atoms vibrate harmonically on a rigid slab, with imaginary modes and those under 50 cm⁻¹ raised to that, which understates the entropy of what is loosely bound.", "°C": [200, 300, 400], "forward": {"rev-vdW-DF2_zero_point_change_to_the_top_eV": -0.07, "rev-vdW-DF2_prefactor_over_the_top_at_300_°C_per_s": "6.3e+12", "log10_rate_constant_per_s": {"rev-vdW-DF2": [9.3, 9.9, 10.4], "r²SCAN+rVV10": [8.9, 9.7, 10.2], "optB88-vdW": [8.9, 9.6, 10.1], "RPBE": [8.1, 9.0, 9.6], "range": [1.2, 0.9, 0.8], "range_without_RPBE": [0.4, 0.3, 0.3]}}, "backward": {"rev-vdW-DF2_zero_point_change_to_the_top_eV": 0.04, "rev-vdW-DF2_prefactor_over_the_top_at_300_°C_per_s": "2.2e+12", "log10_rate_constant_per_s": {"rev-vdW-DF2": [6.0, 7.1, 7.9], "r²SCAN+rVV10": [7.0, 7.9, 8.5], "optB88-vdW": [5.7, 6.8, 7.6], "RPBE": [5.1, 6.3, 7.2], "range": [1.9, 1.6, 1.3], "range_without_RPBE": [1.3, 1.1, 0.9]}}}, "in_rev-vdW-DF2": {"apart": {"CH3C(C)(CH2)NH2*": "C to 3 Co; C to 2 Co; N to 1 Co", "CH2*": "C to 3 Co; H to 1 Co", "CH3C(C)NH2*": "C to 3 Co; C to 1 Co; N to 1 Co"}, "along_the_path": {"before": {"eV_against_the_top_on_the_structures_mesh": -0.39, "parting_C2–C3_Å": 1.57, "bonded": "C to 3 Co; C to 2 Co; N to 1 Co"}, "top": {"eV_against_the_top_on_the_structures_mesh": 0.0, "parting_C2–C3_Å": 2.03, "bonded": "C to 3 Co (×2); C to 1 Co; N to 1 Co"}, "after": {"eV_against_the_top_on_the_structures_mesh": -0.24, "parting_C2–C3_Å": 2.62, "bonded": "C to 3 Co (×2); C to 1 Co; H to 1 Co; N to 1 Co"}}, "at_the_top": {"bonds_to_the_slab_Å": {"C1–Co(s)": [1.84, 1.86, 1.88], "C2–Co(s)": [2.16], "C3–Co(s)": [1.96, 2.05, 2.05], "N10–Co(s)": [2.14]}, "own_bonds_Å": {"C1–C2": 1.46, "C2–C6": 1.52, "C2–N10": 1.48}, "bader_charge_e": -0.88, "bader_charges_e": {"C1": -0.55, "C2": 0.25, "C3": -0.47, "C6": 0.04, "N10": -0.98}, "work_function_eV": {"clean": 5.21, "with_it": 3.81}, "d_band_centre_of_the_bonded_atoms_when_clean_eV": -1.39, "moment_of_the_cell_μB": {"clean": 106.89, "with_it": 103.93}, "largest_move_of_a_slab_atom_Å": 0.13, "wavenumbers_cm-1": "276i 133 166 199 260 274 286 358 407 432 461 513 526 583 596 804 823 884 938 976 1017 1088 1138 1246 1288 1351 1428 1434 1551 2660 2907 2928 2990 3020 3309 3392", "structure_Å": "C1 0.00 0.00 1.15; C2 0.37 1.03 2.12; C3 -0.09 2.89 1.48; H4 0.83 3.38 1.92; H5 -0.92 3.13 2.17; C6 -0.36 1.03 3.45; H7 -0.10 0.12 4.00; H8 -1.45 1.02 3.28; H9 -0.10 1.91 4.06; N10 1.84 1.17 2.17; H11 2.27 0.30 2.50; H12 2.13 1.93 2.80; Co(s) -1.35 -0.71 0.09; Co(s) 1.19 -0.76 -0.03; Co(s) -0.12 1.53 0.07; Co(s) -1.35 3.62 0.03; Co(s) 1.13 3.66 0.01; Co(s) 2.42 1.43 0.12"}}, "run_times": ["a search for a fragment's poses with the learned potential PET-MAD (76 atoms): 403 s on 16 vCPUs (Intel Xeon).", "a search for a step's saddles with the learned potential PET-MAD (76 atoms): 931 s on 16 vCPUs (AMD EPYC).", "rev-vdW-DF2 search for a saddle and its ends in our DFT code, with the learned potential PET-MAD choosing the steps (76 atoms): 589 s on 16 vCPUs (AMD EPYC).", "rev-vdW-DF2 relaxation of a slab in our DFT code (64 atoms): 82 s on 16 vCPUs (Intel Xeon).", "rev-vdW-DF2 single point on a slab in our DFT code, with a search for lower electronic states, 3 runs (64 to 76 atoms): 138 to 497 s each on 16 vCPUs (Intel Xeon).", "r²SCAN+rVV10 single point on a slab in our DFT code, with a search for lower electronic states, 2 runs (64 to 76 atoms): 241 to 1,544 s each on 16 vCPUs (AMD EPYC, Intel Xeon).", "optB88-vdW single point on a slab in our DFT code, with a search for lower electronic states, 2 runs (64 to 76 atoms): 277 to 499 s each on 16 vCPUs (Intel Xeon).", "RPBE single point on a slab in our DFT code, with a search for lower electronic states, 2 runs (64 to 76 atoms): 124 to 178 s each on 16 vCPUs (AMD EPYC).", "searches for saddles and their ends with a learned potential, and not DFT (76 atoms): 15 s on one shared H100.", "rev-vdW-DF2 force constants of an adsorbate by finite differences in our DFT code, 2 runs (76 atoms): 821 to 1,241 s each on 16 vCPUs (Intel Xeon)."]}